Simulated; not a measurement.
{"material": "amorphous Ge₀.₉Zr₀.₁O₂ on monolayer MoS₂", "family": "amorphous insulators on monolayer channels", "design": {"channel": "MoS2", "host": "Ge", "guest": "Zr", "share": 0.1, "nitrogen": 0}, "what": "one cell of amorphous Ge₀.₉Zr₀.₁O₂", "formula": "Zr4Ge34O76", "method": "Quenched from the melt with the learned potential PET-MAD, which also gave the vibrations, and relaxed with its cell in r²SCAN (our DFT code). The gap with vibrations is from one snapshot, so its difference from the gap at rest is noisy. A gap is at Γ. It passes over one filled level for every 20 anions, and up to as many empty ones that are spread over fewer than ten atoms. The optical permittivity is from r²SCAN in VASP.", "check_against_measurements": {"summary": "This method failed its check, against 20 barriers for holes by photoemission on MoS₂ and WS₂ of one or more layers. A change of insulator was 1.31 eV off (root mean square), where 0.5 was allowed and predicting no change gives 1.28. The values were 1.0 eV off, and the worst, one each of TiO₂ and ZnO, 2.5 eV. Three changes of channel on silica were 0.95 eV off, against 0.57. Six conduction edges by internal photoemission were from 0.4 eV too low to 1.4 eV too high. These figures are from before hydrogen was tethered to the anions in the melt. The channel's gap, which the barrier for electrons subtracts, is unchecked, as are the density, the permittivity and the bonds.", "properties": {}}, "caveats": ["By our own rule, a cell is partly crystallised if its cations' strongest Bragg peak is over half a perfect crystal's. Glassy ones have 0.15 to 0.4 of it, and some lie between.", "The hybrid's gaps of these glasses can miss those of real films by about 2 eV either way. Silica's is 9.9 eV against a measured 8.9 (Afanas'ev and Stesmans, 2000)."], "quench_ps": 14.1, "partly_crystallised": false, "density_g_cm3": 3.403, "optical_permittivity_zz": 2.521, "gap_ev": {"r2scan": 3.868, "hse06": 5.027, "dielectric_dependent_pbe0": 7.317, "dielectric_dependent_pbe0_with_vibrations": 6.812}, "cations": {"Ge": {"anions_around": 4.059, "median_bond_angstrom": 1.75}, "Zr": {"anions_around": 5.0, "median_bond_angstrom": 2.002}}, "largest_force_left_ev_angstrom": 0.043, "structure_from_learned_potential": {"lattice_angstrom": [[12.531, 0.0, 0.0], [0.0, 12.531, 0.0], [0.0, 0.0, 12.531]], "sites_fractional": [["O", 0.5775, 0.641, 0.3904], ["O", 0.686, 0.6471, 0.7859], ["O", 0.7688, 0.1168, 0.8823], ["Ge", 0.7517, 0.1837, 0.5605], ["O", 0.6333, 0.3211, 0.9898], ["Zr", 0.9089, 0.1917, 0.8944], ["Ge", 0.2737, 0.5873, 0.9036], ["O", 0.101, 0.9984, 0.375], ["O", 0.18, 0.6826, 0.8652], ["O", 0.6609, 0.8347, 0.2058], ["O", 0.7224, 0.3206, 0.5645], ["O", 0.5485, 0.2453, 0.781], ["O", 0.2469, 0.4478, 0.5612], ["O", 0.0319, 0.8073, 0.4621], ["O", 0.8624, 0.2972, 0.9993], ["Ge", 0.6067, 0.7233, 0.7049], ["Ge", 0.9172, 0.8483, 0.5293], ["Zr", 0.5835, 0.9358, 0.1101], ["O", 0.4599, 0.7386, 0.7221], ["Ge", 0.5772, 0.5789, 0.2633], ["O", 0.6735, 0.9283, 0.9721], ["Ge", 0.3727, 0.9146, 0.5149], ["Ge", 0.3316, 0.9281, 0.9622], ["Ge", 0.9368, 0.4089, 0.7016], ["O", 0.4688, 0.6352, 0.1984], ["O", 0.361, 0.1653, 0.6441], ["O", 0.6369, 0.7337, 0.5694], ["O", 0.6962, 0.6152, 0.203], ["Ge", 0.7518, 0.7391, 0.238], ["O", 0.2378, 0.0357, 0.9657], ["O", 0.4719, 0.9409, 0.2297], ["O", 0.5832, 0.4414, 0.2827], ["Ge", 0.2475, 0.5698, 0.4959], ["O", 0.7689, 0.4152, 0.1542], ["O", 0.3564, 0.8999, 0.825], ["O", 0.4198, 0.3516, 0.9243], ["Ge", 0.1696, 0.3814, 0.6575], ["O", 0.2349, 0.8991, 0.5408], ["Ge", 0.3175, 0.3803, 0.0136], ["O", 0.4475, 0.9593, 0.6311], ["O", 0.976, 0.0598, 0.8037], ["Ge", 0.5504, 0.3424, 0.8793], ["O", 0.0672, 0.4624, 0.7066], ["O", 0.0952, 0.8976, 0.868], ["O", 0.6915, 0.2437, 0.2873], ["Ge", 0.7564, 0.3816, 0.0221], ["Ge", 0.8005, 0.031, 0.3822], ["Ge", 0.709, 0.3786, 0.2721], ["Ge", 0.7219, 0.5169, 0.8193], ["O", 0.6069, 0.8452, 0.7717], ["O", 0.9372, 0.2968, 0.7817], ["O", 0.2519, 0.8282, 0.0195], ["Ge", 0.4792, 0.9027, 0.7608], ["O", 0.2393, 0.6237, 0.1914], ["Ge", 0.1662, 0.6741, 0.2981], ["Ge", 0.1476, 0.8799, 0.4325], ["O", 0.5987, 0.4525, 0.8061], ["O", 0.8589, 0.7677, 0.1548], ["O", 0.0647, 0.1274, 0.1921], ["O", 0.3565, 0.5925, 0.4088], ["O", 0.3448, 0.5526, 0.7872], ["O", 0.4365, 0.7965, 0.4794], ["O", 0.7815, 0.9401, 0.76], ["O", 0.0368, 0.7395, 0.0239], ["Ge", 0.139, 0.7906, 0.9457], ["Ge", 0.2358, 0.1933, 0.6957], ["O", 0.4725, 0.5856, 0.5893], ["O", 0.8045, 0.4164, 0.3662], ["O", 0.2452, 0.3207, 0.762], ["O", 0.2176, 0.7971, 0.3423], ["O", 0.8352, 0.1368, 0.6624], ["Zr", 0.5103, 0.1353, 0.6802], ["O", 0.8869, 0.0139, 0.2754], ["Ge", 0.0251, 0.0135, 0.2574], ["O", 0.0606, 0.1327, 0.9625], ["Ge", 0.8863, 0.0142, 0.707], ["O", 0.1428, 0.5885, 0.4079], ["O", 0.8154, 0.9234, 0.4697], ["Zr", 0.1897, 0.133, 0.0952], ["O", 0.2874, 0.0735, 0.2033], ["O", 0.9666, 0.934, 0.6275], ["O", 0.4784, 0.158, 0.2932], ["O", 0.0385, 0.6877, 0.2473], ["O", 0.3682, 0.4453, 0.1274], ["Ge", 0.398, 0.0414, 0.2833], ["O", 0.8564, 0.7329, 0.5773], ["O", 0.2492, 0.2701, 0.057], ["Ge", 0.6962, 0.9979, 0.8583], ["O", 0.3647, 0.6325, 0.0006], ["Ge", 0.612, 0.1335, 0.2623], ["O", 0.7889, 0.7229, 0.3739], ["O", 0.191, 0.0797, 0.76], ["O", 0.6279, 0.0853, 0.1342], ["O", 0.6672, 0.0338, 0.3464], ["O", 0.827, 0.1514, 0.4478], ["Ge", 0.9955, 0.778, 0.1513], ["Ge", 0.7985, 0.4218, 0.5042], ["Ge", 0.7505, 0.6795, 0.5011], ["Ge", 0.1109, 0.0379, 0.8673], ["O", 0.224, 0.4673, 0.9533], ["Ge", 0.4648, 0.6614, 0.468], ["O", 0.2637, 0.6644, 0.6014], ["O", 0.6244, 0.1298, 0.5738], ["O", 0.9242, 0.4014, 0.5614], ["O", 0.0492, 0.9064, 0.1689], ["O", 0.7381, 0.5446, 0.5319], ["O", 0.8305, 0.4921, 0.7361], ["O", 0.5565, 0.0271, 0.799], ["Ge", 0.3584, 0.5844, 0.1329], ["O", 0.4542, 0.9455, 0.0129], ["O", 0.7658, 0.5025, 0.9502], ["Ge", 0.3752, 0.6324, 0.68], ["O", 0.3709, 0.0146, 0.42], ["O", 0.1423, 0.2517, 0.6043]]}, "structure_after_r2scan": {"lattice_angstrom": [[12.188, 0.214, 0.09], [0.214, 12.956, 0.431], [0.09, 0.431, 12.535]], "sites_fractional": [["O", 0.5782, 0.6471, 0.3879], ["O", 0.6479, 0.6216, 0.7928], ["O", 0.7554, 0.1221, 0.8682], ["Ge", 0.7644, 0.189, 0.5557], ["O", 0.6231, 0.3028, 0.9884], ["Zr", 0.8992, 0.1899, 0.8831], ["Ge", 0.2739, 0.5921, 0.9096], ["O", 0.1051, 0.9922, 0.3667], ["O", 0.1883, 0.6974, 0.8685], ["O", 0.6446, 0.8201, 0.2031], ["O", 0.7439, 0.3234, 0.5549], ["O", 0.5151, 0.229, 0.7965], ["O", 0.2579, 0.4562, 0.5752], ["O", 0.0311, 0.8096, 0.468], ["O", 0.8551, 0.2723, 0.0036], ["Ge", 0.5983, 0.7154, 0.7017], ["Ge", 0.918, 0.8446, 0.545], ["Zr", 0.5879, 0.9427, 0.1152], ["O", 0.4485, 0.748, 0.7149], ["Ge", 0.5895, 0.5746, 0.2741], ["O", 0.6801, 0.9323, 0.9756], ["Ge", 0.3757, 0.9174, 0.5121], ["Ge", 0.3383, 0.9344, 0.9643], ["Ge", 0.9331, 0.417, 0.6943], ["O", 0.4808, 0.6132, 0.1922], ["O", 0.3589, 0.1669, 0.6296], ["O", 0.6406, 0.7198, 0.5682], ["O", 0.7164, 0.6122, 0.2217], ["Ge", 0.7523, 0.7398, 0.2417], ["O", 0.238, 0.0391, 0.9638], ["O", 0.4736, 0.9508, 0.2341], ["O", 0.5975, 0.4423, 0.3095], ["Ge", 0.2465, 0.5756, 0.5044], ["O", 0.7474, 0.4096, 0.1416], ["O", 0.3644, 0.9038, 0.8303], ["O", 0.4159, 0.3765, 0.9282], ["Ge", 0.1729, 0.3856, 0.6648], ["O", 0.2363, 0.8929, 0.5396], ["Ge", 0.3076, 0.386, 0.0195], ["O", 0.4482, 0.9607, 0.6247], ["O", 0.973, 0.0565, 0.8081], ["Ge", 0.5391, 0.3294, 0.8771], ["O", 0.0657, 0.4615, 0.7159], ["O", 0.1043, 0.9053, 0.8709], ["O", 0.6881, 0.2402, 0.2868], ["Ge", 0.7472, 0.3603, 0.0172], ["Ge", 0.7975, 0.027, 0.3944], ["Ge", 0.7147, 0.3696, 0.2717], ["Ge", 0.711, 0.4986, 0.8062], ["O", 0.6117, 0.8321, 0.7614], ["O", 0.9159, 0.3045, 0.7743], ["O", 0.2643, 0.8316, 0.0238], ["Ge", 0.4839, 0.8992, 0.7534], ["O", 0.2436, 0.6263, 0.2], ["Ge", 0.1682, 0.677, 0.304], ["Ge", 0.1502, 0.875, 0.4318], ["O", 0.6066, 0.4144, 0.7841], ["O", 0.8552, 0.7819, 0.153], ["O", 0.0515, 0.1226, 0.1825], ["O", 0.3569, 0.606, 0.416], ["O", 0.3464, 0.5607, 0.7932], ["O", 0.4443, 0.8039, 0.4769], ["O", 0.7821, 0.9446, 0.7622], ["O", 0.0459, 0.7476, 0.031], ["Ge", 0.1504, 0.798, 0.9504], ["Ge", 0.2343, 0.1968, 0.6899], ["O", 0.4708, 0.5976, 0.5966], ["O", 0.8265, 0.3959, 0.3512], ["O", 0.2494, 0.3103, 0.764], ["O", 0.2203, 0.7932, 0.3447], ["O", 0.8534, 0.1346, 0.6543], ["Zr", 0.5079, 0.137, 0.6815], ["O", 0.8816, 0.9995, 0.2859], ["Ge", 0.0209, 0.0087, 0.2537], ["O", 0.0579, 0.1374, 0.9518], ["Ge", 0.8933, 0.0102, 0.7074], ["O", 0.1393, 0.5909, 0.4156], ["O", 0.8112, 0.9285, 0.4961], ["Zr", 0.1809, 0.1382, 0.0858], ["O", 0.2814, 0.0788, 0.1964], ["O", 0.973, 0.9196, 0.6418], ["O", 0.4733, 0.1605, 0.2822], ["O", 0.0362, 0.6987, 0.256], ["O", 0.353, 0.4392, 0.1366], ["Ge", 0.3933, 0.0489, 0.2794], ["O", 0.8614, 0.7251, 0.5836], ["O", 0.2393, 0.2747, 0.0527], ["Ge", 0.696, 0.0016, 0.8577], ["O", 0.366, 0.6257, 0.0062], ["Ge", 0.6131, 0.1328, 0.2627], ["O", 0.7914, 0.7436, 0.3769], ["O", 0.1895, 0.0832, 0.753], ["O", 0.6431, 0.0822, 0.1414], ["O", 0.6602, 0.036, 0.3602], ["O", 0.8309, 0.1461, 0.4417], ["Ge", 0.9959, 0.7872, 0.1529], ["Ge", 0.8177, 0.4223, 0.4853], ["Ge", 0.7618, 0.6779, 0.4997], ["Ge", 0.1135, 0.0408, 0.8667], ["O", 0.2133, 0.4781, 0.9582], ["Ge", 0.4666, 0.6711, 0.4697], ["O", 0.2498, 0.6677, 0.6038], ["O", 0.6311, 0.1484, 0.5815], ["O", 0.9417, 0.4137, 0.5537], ["O", 0.0476, 0.9108, 0.1644], ["O", 0.7547, 0.5445, 0.4958], ["O", 0.8222, 0.5029, 0.7165], ["O", 0.559, 0.0167, 0.7902], ["Ge", 0.3602, 0.574, 0.1396], ["O", 0.4577, 0.9647, 0.0166], ["O", 0.7624, 0.4739, 0.9339], ["Ge", 0.3662, 0.6434, 0.6827], ["O", 0.3637, 0.0194, 0.4165], ["O", 0.1386, 0.269, 0.6054]]}, "run_times": ["r²SCAN and HSE06 on the channel in our DFT code, 2 runs (3 to 12 atoms): 8 to 30 s each on 16 vCPUs (AMD EPYC, Intel Xeon).", "melt, quench and vibrations of the glass with PET-MAD, 6 runs (114 atoms): 2,086 to 2,244 s each on 4 vCPUs (AMD EPYC).", "r²SCAN relaxation of the glass in our DFT code, 6 runs (114 atoms): 181 to 609 s each on 16 vCPUs (AMD EPYC, Intel Xeon).", "levels of the glass in our DFT code, once with HSE06 and twice with dielectric-dependent PBE0, 6 runs (114 atoms): 412 to 1,887 s each on 16 vCPUs (AMD EPYC, Intel Xeon).", "melt and quench of the film with PET-MAD, 16 runs (135 atoms): 2,010 to 2,545 s each on 4 vCPUs (AMD EPYC).", "relaxation of the sheet on the film with PET-MAD and D3, 16 runs (171 atoms): 427 to 682 s each on 4 vCPUs (AMD EPYC).", "r²SCAN+rVV10 relaxation of the stack in our DFT code, 16 runs (171 atoms): 68 to 166 s each on 16 vCPUs (AMD EPYC, Intel Xeon)."]}